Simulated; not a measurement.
{"formula": "Hf2N2S", "space_group": "Immm", "property": "point defect", "of": {"defect": "F on S's site"}, "method": {"name": "HSE06 supercell at one k-point, with the atoms held where r²SCAN left them after a search in PBEsol, and corrected for its size", "program": "VASP 6.6.1, with our DFT code for the band gap and the permittivities, and pydefect 0.10.1 for the correction"}, "notes": ["Charges from +1 to −1 were calculated, in a supercell of 60 atoms whose images lie 10.7 Å apart. There, at one mean-value k-point, away from Γ, VASP relaxed twelve defect structures with PBEsol, and then, with r²SCAN, the best at each charge that the defect held. A relaxation stops, often at its first step in the second functional, once it is predicted to gain under 4 meV more in the first or 8 meV in the second, and that gain is counted. One that runs out of steps may have up to 50 meV left. The size correction (after Kumagai and Oba) uses a static permittivity of 11 to 45 by axis.", "VASP then ran HSE06 on four of the defect's structures and on the perfect cell, with the atoms held. Those are the states that were stable in r²SCAN or might become so, and the hybrid hasn't tested any other charge. The valence-band top is the perfect cell's highest level, moved by r²SCAN's step from its k-point to the true top, and the gap of 3.2 eV is HSE06's by our DFT code. These values leave out spin–orbit coupling, which hardly changes the ground state's gap.", "Only the nearest neighbours are listed, so longer bonds may be left out.", "The remaining notes are on the crystal's structure and ground state.", "A real form can lie above another if it is made at high pressure or temperature. DFT can also misrank two forms, as r²SCAN puts rutile above anatase, and hcp Co above bcc.", "The gap in r²SCAN is typically 20 to 30% too narrow, by our tests."], "caution": "Some of these results are doubtful; see the notes after them.", "values": {"host_band_gap_eV": 3.2, "stable_charges": [1, 0, -1], "transition_levels": [{"charges": "+1/0", "above_valence_band_eV": 2.57, "below_conduction_band_eV": 0.63}, {"charges": "0/-1", "above_valence_band_eV": 2.91, "below_conduction_band_eV": 0.29}]}, "structure": {"cell": {"a": 3.504, "b": 4.13, "c": 11.454}, "sites": [["Hf", "4i", 0, 0, 0.174], ["N", "4j", 0.5, 0, 0.2786], ["S", "2b", 0, 0.5, 0.5]], "relaxed_in": "r²SCAN", "starting_structure": "a calculated one from the Materials Project"}, "ground_state": {"method": "r²SCAN", "program": "our DFT code", "energy_above_hull_meV_per_atom": 44, "magnetic_order": "none"}, "notes_on_the_results": {"notes": ["As the Fermi level rises through the gap, the defect's charge goes from +1 to 0, then −1. (+1/0) lies 2.57 eV above the valence-band top and 0.63 eV below the conduction-band bottom. (0/−1) lies 2.91 eV above the valence-band top and 0.29 eV below the conduction-band bottom.", "Counting from the valence-band top, the study from r²SCAN's energies, in the same gap, has (+1/0) at 2.45 eV; (0/−1) at 2.82 eV.", "At a charge of +1, it has 2 Hf at 2.22 Å and 2 N at 3.15 Å, where S had 4 Hf at 2.65 Å and 2 N at 3.19 Å (of which 2 Hf are now 3.28 Å away), and lies 0.7 Å off the site. At a charge of 0, with one unpaired electron and 65% of the atoms' spin on two Hf, it has 2 Hf at 2.17 Å and 2 N at 3.14 Å, where S had 4 Hf at 2.65 Å and 2 N at 3.19 Å (of which 2 Hf are now 3.30 Å away), and lies 0.8 Å off the site. At a charge of −1, it has 2 Hf at 2.14 Å and 2 N at 3.14 Å, where S had 4 Hf at 2.65 Å and 2 N at 3.19 Å (of which 2 Hf are now 3.32 Å away), and lies 0.9 Å off the site.", "HSE06 often makes so wide a gap too narrow, by a few tenths of an eV or, in the widest, by over 2 eV, so levels may lie further from one edge or both than is given, and one just inside the true gap may be missed.", "The remaining notes are on the crystal's structure and ground state.", "The crystal lies 44 meV per atom above another structure of this formula, one built by analogy with a form of Zr₂N₂S, in space group P6_3/mmc."], "on_the_method": {"known_error": "Twenty donors' levels were 0.13 eV from measured ones on average, but the eight deeper than 0.1 eV were 0.3 off and the worst 1.2."}}, "run_times": {"this_property": ["Our DFT code, r²SCAN single point (5 atoms, 144 k-points): 6 s on 4 vCPUs (AMD EPYC).", "Our DFT code, HSE06 single point with band energies (5 atoms, 144 k-points, bands at 3 k-points): 44 s on 16 vCPUs (AMD EPYC).", "Our DFT code, r²SCAN single point with band energies (5 atoms, 243 k-points, bands at 4 k-points): 6 s on 4 vCPUs (AMD EPYC).", "Our DFT code, r²SCAN DFPT Γ-point phonons, permittivity and Born charges with their ground state (5 atoms, 200 k-points, further k-points of its own for the field's response): 25 s on 16 vCPUs (AMD EPYC).", "pydefect, finite-size charge corrections, 18 runs: 2 to 6 s each on 4 vCPUs, summing to 54 s.", "Its runs, timed or not, include those on the perfect crystal, and the semilocal search for the defect's structures."]}}